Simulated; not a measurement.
{"formula": "Sr5Si2Bi", "space_group": "I4/mcm", "property": "Bader charges", "method": {"name": "r²SCAN, with Bader's analysis of the density", "program": "our DFT code", "known_error": "In our tests on over 100 crystals, our DFT code's and VASP's mean charges of an element differed by 0.01 e in the median, and by about 0.3 e at most, in perchlorates, where our DFT code's match a calculation with all the electrons."}, "notes": ["A Bader charge is not an oxidation state: in a salt it's usually smaller, and in an alloy it also counts how the atoms share the space.", "Our own script averages the atoms' charges, and gives any maximum of the density on a bond between two like atoms of a non-metal or metalloid to those atoms.", "Electrons between the atoms, as in an electride, count as an atom's unless the density has a maximum there.", "The values leave out spin–orbit coupling."], "caution": "The crystal's structure or ground state is in some doubt; see the notes after the results.", "structure": {"cell": {"a": 8.307, "c": 15.767}, "sites": [["Sr", "4c", 0, 0, 0], ["Sr", "16l", 0.1707, 0.6707, 0.1385], ["Si", "8h", 0.3906, 0.8906, 0], ["Bi", "4a", 0, 0, 0.25]], "relaxed_in": "r²SCAN", "starting_structure": "a calculated one from the Alexandria database"}, "values": {"mean_charges_e": {"Sr": 1.27, "Si": -1.93, "Bi": -2.16}, "mean_basin_volumes_Å3": {"Sr": 23.4, "Si": 42.4, "Bi": 62.4}, "electrons_outside_the_atoms_per_formula_unit": 0.33}, "ground_state": {"method": "r²SCAN", "program": "our DFT code", "energy_above_hull_meV_per_atom": 0, "magnetic_order": "ferromagnetic", "kind_of_order_is_decided_in_this_method": false}, "notes_on_the_results": {"notes": ["The density has maxima away from the nuclei, whose 0.33 electrons per formula unit belong to no atom.", "The basins leave out 3% of the cell, where the density is under 0.001 electrons per bohr³ or belongs to no atom.", "The remaining notes are on the crystal's structure and ground state.", "The magnetic order is undecided, since a rougher run with opposed spins, which are slight within the atomic spheres, ended near or below parallel spins and wasn't followed up. DFT often gives a metal weak moments that the real one lacks, so this one's may not be real."]}, "run_times": {"this_property": ["Our DFT code, r²SCAN single point with Bader charges, 2 runs (16 atoms, 200 k-points, spin-polarised): 43 to 45 s each on 16 vCPUs (AMD EPYC)."]}}